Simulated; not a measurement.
{"formula": "AgCuGaF6", "space_group": "C2/c", "property": "phonon spectrum", "method": {"name": "harmonic phonons by finite displacements in r²SCAN", "program": "The DFT code for the forces and phonopy 4.13 for the interpolation, with our own scripts for the force constants and sums", "known_error": "In our tests of r²SCAN on magnetic insulators, mostly with a U, the highest optical frequency at Γ, without any longitudinal shift, was typically 1% from the measured one and at worst 35% (17 crystals), and the entropy, which lacks the spins' part, up to 22% too low (4)."}, "notes": ["The force constants are from frozen waves at 6 distinct wavevectors, on a superlattice that is at least 10 Å across.", "The LO–TO splitting is from Born charges and ε∞ found by perturbation theory with PBEsol+U, on the crystal as relaxed in PBEsol+U, with a U of 7 eV on Cu, so the longitudinal modes and the highest frequency are less sure than the rest.", "The optical frequencies at Γ are without the shift of the longitudinal modes.", "The sums over the modes are given whether or not the crystal survives to each temperature, and leave out anharmonicity, thermal expansion and the spins' part.", "An instability between the calculated wavevectors could be missed, as could a weak one to a uniform strain.", "The Debye temperature is that of a Debye spectrum with the same mean frequency, and can lie far from the usual one, which rests on the sound waves.", "The dispersion's lines are in the reciprocal axes of the conventional cell, and run from Γ up to the wave that doubles the primitive cell. A point with * is interpolated, which is least sure for the lowest branches, and can make a real mode imaginary. At ζ = 0 the longitudinal modes have their shift for that direction.", "Wavevectors q are in the reciprocal axes of the conventional cell. After ≡ comes the shortest equivalent one.", "The remaining notes are on the crystal's structure and ground state.", "r²SCAN can choose the wrong magnetic order, or give one to a crystal that really has none."], "caution": "The crystal's structure or ground state is in some doubt; see the notes after the results.", "values": {"has_imaginary_modes": false, "highest_frequency_cm-1": 563, "optical_frequencies_at_gamma_cm-1": [46, 48, 69, 69, 72, 75, 89, 90, 105, 107, 111, 125, 127, 136, 140, 176, 178, 189, 192, 195, 196, 205, 207, 234, 240, 257, 258, 266, 275, 284, 285, 292, 292, 344, 346, 354, 356, 412, 412, 419, 421, 441, 443, 443, 466, 487, 491, 512, 536, 538, 541], "highest_longitudinal_frequency_at_gamma_cm-1": 563, "frequencies_at_zone_boundary_cm-1": {"q = (0, 0, 1/2)": [27, 27, 29, 29, 48, 48, 80, 80, 85, 85, 96, 96, 110, 110, 127, 127, 138, 138, 180, 180, 191, 191, 196, 196, 205, 205, 240, 240, 258, 258, 270, 270, 285, 285, 296, 296, 349, 349, 351, 351, 412, 412, 420, 420, 443, 443, 469, 469, 489, 489, 536, 536, 540, 540], "q = (1, 0, 0) ≡ (0, 1, 0)": [27, 31, 51, 55, 68, 70, 74, 84, 87, 87, 91, 106, 117, 132, 134, 139, 141, 154, 158, 164, 182, 184, 189, 196, 201, 207, 223, 224, 224, 230, 282, 284, 286, 290, 305, 314, 366, 367, 368, 378, 421, 424, 429, 435, 438, 440, 456, 465, 491, 492, 511, 515, 547, 558], "q = (1/2, 1/2, 0)": [33, 40, 42, 51, 69, 70, 72, 78, 81, 82, 86, 111, 118, 129, 143, 150, 154, 160, 164, 171, 181, 182, 190, 190, 194, 203, 227, 234, 256, 261, 273, 273, 283, 290, 304, 314, 359, 359, 370, 380, 421, 426, 426, 431, 433, 435, 458, 462, 490, 498, 518, 522, 542, 544], "q = (1, 0, 1/2) ≡ (0, 1, 1/2)": [40, 40, 48, 48, 61, 61, 82, 82, 91, 91, 97, 97, 124, 124, 135, 135, 149, 149, 160, 160, 184, 184, 191, 191, 204, 204, 224, 224, 227, 227, 282, 282, 288, 288, 312, 312, 362, 362, 375, 375, 423, 423, 431, 431, 440, 440, 460, 460, 491, 491, 514, 514, 552, 552], "q = (1/2, 1/2, 1/2)": [41, 42, 48, 51, 55, 61, 74, 78, 80, 83, 102, 102, 123, 127, 146, 147, 156, 158, 166, 170, 181, 184, 187, 188, 198, 202, 228, 231, 258, 260, 271, 275, 284, 289, 305, 313, 356, 361, 371, 380, 423, 426, 426, 427, 435, 435, 462, 463, 489, 495, 511, 528, 540, 546]}, "dispersion_cm-1": {"(ζ, 0, 0)": {"ζ = 0": [0, 0, 0, 46, 48, 69, 69, 72, 80, 89, 91, 105, 107, 111, 125, 136, 140, 140, 178, 189, 192, 192, 195, 205, 205, 207, 238, 240, 257, 258, 266, 275, 284, 285, 292, 325, 344, 346, 356, 357, 412, 412, 419, 441, 443, 443, 466, 468, 487, 491, 526, 536, 538, 541], "ζ = 1/2*": [41, 51, 53, 64, 68, 69, 71, 73, 80, 84, 91, 101, 125, 128, 137, 139, 144, 150, 160, 164, 178, 182, 187, 192, 225, 226, 232, 232, 242, 245, 268, 274, 293, 295, 304, 307, 358, 359, 382, 383, 415, 417, 427, 429, 441, 451, 454, 455, 490, 492, 520, 521, 543, 544], "ζ = 1": [27, 31, 51, 55, 68, 70, 74, 84, 87, 87, 91, 106, 117, 132, 134, 139, 141, 154, 158, 164, 182, 184, 189, 196, 201, 207, 223, 224, 224, 230, 282, 284, 286, 290, 305, 314, 366, 367, 368, 378, 421, 424, 429, 435, 438, 440, 456, 465, 491, 492, 511, 515, 547, 558]}, "(0, ζ, 0)": {"ζ = 0": [0, 0, 0, 46, 48, 69, 69, 72, 75, 90, 96, 105, 107, 113, 125, 127, 137, 140, 176, 178, 192, 195, 196, 197, 205, 207, 234, 240, 258, 265, 266, 280, 284, 285, 292, 292, 344, 346, 354, 356, 412, 419, 421, 433, 441, 443, 466, 483, 487, 500, 512, 536, 538, 563], "ζ = 1/2*": [21, 39, 41, 50, 61, 70, 72, 78, 79, 87, 97, 104, 108, 119, 121, 131, 137, 144, 168, 176, 186, 193, 196, 199, 204, 208, 227, 230, 242, 250, 278, 279, 282, 288, 300, 306, 355, 356, 360, 361, 421, 422, 428, 435, 437, 450, 455, 475, 488, 497, 512, 522, 542, 561], "ζ = 1": [27, 31, 51, 55, 68, 70, 74, 84, 87, 87, 91, 106, 117, 132, 134, 139, 141, 154, 158, 164, 182, 184, 189, 196, 201, 207, 223, 224, 224, 230, 282, 284, 286, 290, 305, 314, 366, 367, 368, 378, 421, 424, 429, 435, 438, 440, 456, 465, 491, 492, 511, 515, 547, 558]}, "(0, 0, ζ)": {"ζ = 0": [0, 0, 0, 46, 48, 69, 69, 73, 84, 89, 90, 107, 109, 111, 125, 129, 136, 140, 178, 180, 189, 192, 195, 197, 205, 207, 239, 240, 257, 258, 266, 275, 284, 285, 292, 298, 344, 346, 354, 356, 412, 412, 419, 421, 443, 443, 466, 471, 487, 491, 536, 538, 539, 541], "ζ = 1/4*": [14, 14, 25, 40, 42, 63, 73, 78, 85, 88, 90, 103, 110, 111, 126, 129, 136, 140, 179, 180, 190, 192, 196, 197, 205, 206, 239, 240, 258, 258, 267, 273, 285, 285, 294, 297, 345, 347, 353, 354, 412, 412, 420, 421, 443, 443, 467, 471, 488, 491, 536, 537, 540, 541], "ζ = 1/2": [27, 27, 29, 29, 48, 48, 80, 80, 85, 85, 96, 96, 110, 110, 127, 127, 138, 138, 180, 180, 191, 191, 196, 196, 205, 205, 240, 240, 258, 258, 270, 270, 285, 285, 296, 296, 349, 349, 351, 351, 412, 412, 420, 420, 443, 443, 469, 469, 489, 489, 536, 536, 540, 540]}}, "density_of_states": {"bin_width_cm-1": 40, "percent_of_modes": [3, 13, 9, 9, 11, 8, 6, 8, 3, 4, 9, 6, 6, 5, 0]}, "mean_frequency_cm-1": 257, "mean_frequency_by_element_cm-1": {"Ag": 83, "Cu": 205, "Ga": 248, "F": 297}, "debye_temperature_of_the_mean_frequency_K": 494, "widest_gap_cm-1": 13, "branch_groups": [{"branches": 40, "range_cm-1": [0, 399], "kinetic_energy_percent": {"F": 61, "Ag": 15, "Cu": 12, "Ga": 11}}, {"branches": 10, "range_cm-1": [412, 500], "kinetic_energy_percent": {"F": 81, "Cu": 11}}, {"branches": 4, "range_cm-1": [509, 563], "kinetic_energy_percent": {"F": 83, "Ga": 16}}], "zero_point_energy_meV_per_atom": 47.9, "vibrational_free_energy_meV_per_atom": {"50 K": 47, "100 K": 44, "200 K": 29, "298 K": 5, "600 K": -109, "1000 K": -317}, "vibrational_entropy_J_per_K_mol_atoms": {"50 K": 3.5, "100 K": 9.2, "200 K": 19.5, "298 K": 27.5, "600 K": 43.5, "1000 K": 55.9}, "isochoric_heat_capacity_J_per_K_mol_atoms": {"50 K": 5.6, "100 K": 11.4, "200 K": 18.3, "298 K": 21.3, "600 K": 23.9, "1000 K": 24.6}, "isochoric_specific_heat_at_298_K_J_per_g_K": 0.541, "mean_on_site_force_constant_N_per_m": {"Ag": 55, "Cu": 224, "Ga": 357, "F": 123}, "rms_displacement_along_one_axis_at_298_K_Å": {"Ag": 0.132, "Cu": 0.121, "Ga": 0.113, "F": 0.145}, "rms_displacement_along_one_axis_at_0_K_Å": {"Ag": 0.048, "Cu": 0.047, "Ga": 0.043, "F": 0.068}, "rms_displacement_by_axis_at_298_K_Å": {"Ag": {"a": 0.144, "b": 0.136, "c": 0.116}, "Cu": {"a": 0.11, "b": 0.102, "c": 0.146}, "Ga": {"a": 0.104, "b": 0.099, "c": 0.133}, "F": {"a": 0.138, "b": 0.136, "c": 0.159}}}, "structure": {"cell": {"a": 5.409, "b": 8.794, "c": 10.287, "beta": 91.47}, "sites": [["Ag", "4a", 0, 0, 0], ["Cu", "4e", 0, 0.3309, 0.25], ["Ga", "4e", 0, 0.6686, 0.25], ["F", "8f", 0.1244, 0.4998, 0.8519], ["F", "8f", 0.151, 0.193, 0.8623], ["F", "8f", 0.1947, 0.1785, 0.3428]], "relaxed_in": "r²SCAN", "starting_structure": "a calculated one from the Alexandria database"}, "ground_state": {"method": "r²SCAN", "program": "dft", "energy_above_hull_meV_per_atom": 34, "magnetic_order": "antiferromagnetic", "kind_of_order_is_decided_in_this_method": false}, "notes_on_the_results": {"notes": ["The zone's boundary is listed only where a wave doubles the cell. The softest mode there has 35% of its kinetic energy on F, 24% on Ag, 21% on Ga and 20% on Cu.", "The forces are those of its calculated antiferromagnetic order at 0 K.", "The remaining notes are on the crystal's structure and ground state.", "The crystal's relaxation began in space group P-31c with 18 atoms in the primitive cell, and didn't keep that symmetry.", "The magnetic order is undecided, since the lowest states are too close to rank with confidence.", "The gap depends on the order: in r²SCAN and on the same k-points, another state, with a net moment of 1.0 μB per formula unit, has a gap that is 0.08 eV narrower.", "Against the structure on which the magnetic orders were first compared, the lowest one's relaxation strains the crystal by up to 4.0% and shifts atoms by up to 0.14 Å.", "Without a U, the gap in r²SCAN of a compound with moments on an open d shell can be several times too narrow."]}, "run_times": {"this_property": ["r²SCAN single point, 134 runs (spin-polarised): from 34 s (18 atoms, 240 k-points) to 3.8 min (36 atoms, 120 k-points) on 16 vCPUs (AMD EPYC), summing to 3.9 h.", "PBEsol+U single point, 2 runs (36 atoms, 24 k-points, spin-polarised): 43 to 50 s each on 4 vCPUs (AMD EPYC).", "PBEsol+U single point, 2 runs (spin-polarised): 23 s (18 atoms, 180 k-points) and 64 s (36 atoms, 90 k-points) on 16 vCPUs (AMD EPYC).", "PBEsol+U search for the lowest filling of the orbitals (36 atoms, 6 k-points, spin-polarised, light settings): 97 s on 4 vCPUs (AMD EPYC).", "PBEsol+U relaxation (36 atoms, 24 k-points, spin-polarised, 7 steps): 49 s on 16 vCPUs (AMD EPYC).", "PBEsol+U single point with band energies, 2 runs (18 atoms, 180 k-points, spin-polarised): 28 s (bands at 48 k-points) and 43 s (bands at 95 k-points) on 16 vCPUs (AMD EPYC).", "PBEsol+U DFPT permittivity and Born charges with their ground state (18 atoms, 108 k-points, further k-points of its own for the field's response, spin-polarised): 99 s on 16 vCPUs (AMD EPYC).", "phonopy, phonon spectrum and thermal properties from given force constants (18 atoms): 5 s on 4 vCPUs (AMD EPYC).", "phonopy, phonon density of states from given force constants (18 atoms): 2 s on 4 vCPUs (AMD EPYC).", "phonopy, phonon dispersion from given force constants (18 atoms): 1 s on 4 vCPUs (AMD EPYC).", "Together these used 64 vCPU-hours."]}}